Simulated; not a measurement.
{"formula": "Mg2Co3Si", "space_group": "R-3m", "property": "orbital make-up of the electronic states", "method": {"name": "r²SCAN, with Löwdin's projections of the states", "program": "our DFT code", "known_error": "In our tests on 61 crystals, our DFT code and VASP agreed within 0.05 eV on a centre and 1 point on a share nine times in ten, but another choice of orbitals often changes a share by 10 to 60% of itself, and typically moves a centre by 0.1 eV, or by 0.3 for an early metal's d and 0.7 for a metal's p."}, "notes": ["Our DFT code projects the states on free atoms' orbitals, made orthogonal by Löwdin's method, and our own script averages over energy, so counts and shares are approximate.", "A shell's centre is the mean energy of the middle 80% of its filled states, over all its element's atoms, and its marks are the means around their 10% and 90% points. Its count includes its share of the bonds, so a formally empty shell has one too.", "Energies are from the Fermi level, and states are counted down to −12 eV, or −17 for Si 3p. A shell may have gaps between its marks, so its centre is a mean and needn't be a level. Weight in a distant band can pull a mark far out, and the centre too.", "Densities of states are of both spins, and are converged to about 5%, except beside narrow peaks and in dips. Those at the Fermi level are averaged over about 0.1 eV, so beside a steep edge they take in its tail.", "The rest of the states lies in shells that aren't named, such as most elements' outer s, or in no orbital, as between the atoms. Most metals' empty p shells aren't projected on, so their neighbours' counts and shares take in part of that weight.", "The remaining notes are on the crystal's structure and ground state.", "r²SCAN can give a metal moments that are too large, or that the real one lacks, and can choose the wrong order."], "caution": "The crystal's structure or ground state is in some doubt; see the notes after the results.", "structure": {"cell": {"a": 4.882, "c": 11.549}, "sites": [["Mg", "6c", 0, 0, 0.3775], ["Co", "9d", 0.5, 0, 0.5], ["Si", "3a", 0, 0, 0]], "relaxed_in": "r²SCAN", "starting_structure": "a calculated one, made by putting other elements into a structure from the Materials Project or the Crystallography Open Database and relaxing it with the learned potential PET-OMat"}, "values": {"filled_shells": {"Co 3d": {"electrons_per_atom": 7.9, "centre_eV": -2.53, "lower_mark_eV": -4.3, "upper_mark_eV": -0.9}, "Si 3p": {"electrons_per_atom": 3.5, "centre_eV": -4.34, "lower_mark_eV": -6.5, "upper_mark_eV": -1.4}}, "states_at_the_fermi_level_per_eV_per_atom": 0.56, "mean_states_per_eV_per_atom_in_ranges_from_the_fermi_level": {"−1.5 to 0 eV": 0.68, "−0.3 to 0 eV": 0.52, "0 to 0.3 eV": 0.47, "0 to 1.5 eV": 0.65}, "shares_at_the_fermi_level_percent": {"Co 3d": 65, "Si 3p": 13, "the rest": 22}, "states_at_the_fermi_level_per_eV_per_atom_of_its_element": {"Co 3d": 0.73, "Si 3p": 0.43}}, "ground_state": {"method": "r²SCAN", "program": "our DFT code", "energy_above_hull_meV_per_atom": 0, "magnetic_order": "antiferromagnetic", "kind_of_order_is_decided_in_this_method": false}, "notes_on_the_results": {"notes": ["Within 1.5 eV of the Fermi level the density of states, per eV and atom and averaged over about 0.1 eV, is highest (1.04) at −0.85 eV. Within 1.5 eV of the Fermi level it is lowest (0.39) at +1.45 eV.", "The remaining notes are on the crystal's structure and ground state.", "The magnetic order is undecided, since the lowest states are too close to rank with confidence."]}, "run_times": {"this_property": ["Our DFT code, r²SCAN single point with density of states (12 atoms, 9×9×9 k-mesh, 16×16×16 k-mesh for the density of states, spin-polarised): 51 s on 16 vCPUs (AMD EPYC)."]}}